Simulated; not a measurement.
{"fragment": "RhCl(PF3)2", "formula": "RhP2ClF6", "covered_by": "CH3*, 14 in the cell, or 7.9 a nm²", "face": "Rh(211)", "about": "Part of a network of reactions for the thermal atomic layer deposition of Rh on itself. The slab was cut from the crystal at rev-vdW-DF2's lattice (a = 3.811 Å), and is 8.4 Å thick, with its lowest 50% of atoms held. It has (111) terraces three atoms wide, between (100) steps. In rev-vdW-DF2's tests of this slab with Cl, CO and an adatom, a finer k-mesh than the energies' moved an energy of adsorption by up to 0.02 eV (1.3%), a wider cell (where the site was the same) by 0.006 eV (0.4%), and more held layers by 0.03 eV (1.7%), where the percentages are of those energies' mean size. The clean slab has no moment in rev-vdW-DF2, but r²SCAN+rVV10 has a magnetic state that is 2 meV an atom lower, which isn't used.", "method": "Plane-wave PAW DFT in our DFT code. rev-vdW-DF2 made the structures and vibrations, from starts that learned potentials proposed, and r²SCAN+rVV10, optB88-vdW and RPBE are single points on those structures. optB88-vdW is close kin to rev-vdW-DF2, so their agreement shows little. RPBE has no dispersion, so it binds large fragments too weakly, to the slab and to each other. A star marks what is adsorbed. Energies are electronic, with no zero-point energy unless they say so. PET-MAD ran with D3 dispersion. The slab is Rh120, with its lowest 60 atoms held, in a cell of 1.78 nm² by 27.5 Å, with a dipole correction. Its k-mesh is 2×2 shifted for structures and 2×2 shifted for energies, which are extrapolated from a Gaussian smearing of 0.2 eV. Each energy had a search for lower electronic states. rev-vdW-DF2's also tested for a magnet, and the other methods have spin only where it found one. In a bond or a structure the slab's atoms are marked (s) and the layer's (l), and z is from the slab's highest atom under the layer alone. Atoms count as bonded within 1.22 times the sum of their covalent radii plus 0.1 Å, and hollows of different stacking aren't told apart. Wavenumbers are with the slab held still, so by the reduced mass the stretch of a bond to one of its atoms is too low, by up to about half where that atom is much the lighter. The layer is held still too, so the stretch of a heavy atom's bond to one of its light atoms can be several times too low. The layer's copies are spectators, and whatever the equation names is added to them. Every structure has that same count, which stay whole on the slab but are arranged anew, and its energy is taken against the layer alone, as its own search arranged it, which needn't be the lowest way. What is added can squeeze the spectators into the rest of a small cell, which can cost more than on a wide face at this coverage. Only a metal atom that is added, bare or in a complex, may bond to spectators, and not if one of its ligands is their like. Any other bond to one counts as another species, and so as another step. Whether such a layer would form, or last at a process's temperature, isn't tested here.", "the_layer_alone_in_rev-vdW-DF2": {"copies_by_their_bonds": {"C to 1 Rh": 11, "C to 2 Rh; H to 1 Rh": 2, "C to 3 Rh": 1}}, "known_errors": ["Against 9 binding energies of H, O and small molecules on Ru, Rh and Ir, derived from measurements, the mean absolute error was 0.33 eV (29% of the mean size) in rev-vdW-DF2, 0.49 (43%) in r²SCAN+rVV10, 0.33 (29%) in optB88-vdW and 0.29 (25%) in RPBE. In rev-vdW-DF2, all of them were too strong. RPBE's error is mostly that of NH₃ and two alkanes, which it binds too weakly or not at all. In rev-vdW-DF2, 7 differences between them of over 0.2 eV (0.61 on average) were 25% off, and 100% had the right sign. So rev-vdW-DF2 missed our pass mark (0.2 eV and 25%, with differences under 50% off and 85% right in sign). Trends between faces are barely tested. No measured case had a halogen, a precursor or a large ligand, or was on Mo or a compound.", "In all 26 whole reactions that were checked against tabulated enthalpies (of metal halides, carbonyls and RuO₄), all four methods put the way from the gaseous precursor to the film too far uphill, by a mean 1.6 to 1.9 eV a molecule (47% to 57% of the mean size). Their spread doesn't show this error, and how it's shared among the steps is unknown.", "That check is of clean faces. Among spectators only two values were checked, water's binding among O on Ru and CO's barrier to burning among O on Rh (with 0.44 of a layer, against the measured 0.5), and the mean absolute error was 0.18 eV (20% of the mean size) in rev-vdW-DF2, 0.33 (37%) in r²SCAN+rVV10, 0.18 (21%) in optB88-vdW and 0.27 (30%) in RPBE. These are too few for a pass.", "A lower arrangement may exist. A fragment that is no step's reactant has seldom had such a start.", "Of 161 random states and tops on covered faces, a search twice as long from another seed found one lower by over 0.1 eV for 29 (18%), by 1.12 eV at most, and only a higher one for 25. It found one for 1 of the 2 that had none.", "In 14 random cases with no spin in the narrower cells, VASP's r²SCAN+rVV10 gave the saddles' heights over their two ends within 0.008 eV of this program's on average (1.0% of their mean size), and 0.04 eV at worst."], "search": "The learned potential PET-MAD relaxed 56 starts, and then 48 changes to the lowest. The starts brought the free molecule down onto the layer or into a hole in it, or took its poses from the clean face, so a lower form may lie behind a barrier. One more had DFT's state on the clean face, held while the spectators settled. Some were set aside, as it broke up (4 starts); a spectator rose out of contact with the slab (1 start). Another learned potential relaxed the lowest again. DFT relaxed 7 of the proposed structures.", "reaction": "RhCl(PF3)2(g) → RhCl(PF3)2*", "its_energy_eV": {"covered": {"rev-vdW-DF2": -0.95, "r²SCAN+rVV10": -1.61, "optB88-vdW": -0.76, "RPBE": 2.61, "range": "4.22 eV, 285% of their mean size (0.85 eV without RPBE)", "signs": "differ, but only by RPBE's"}, "clean": {"rev-vdW-DF2": -4.24, "r²SCAN+rVV10": -4.8, "optB88-vdW": -4.23, "RPBE": -2.22}}, "rise_from_the_clean_face_eV": {"rev-vdW-DF2": 3.29, "r²SCAN+rVV10": 3.19, "optB88-vdW": 3.47, "RPBE": 4.83, "range": "1.64 eV, 44% of their mean size (0.28 eV without RPBE)", "signs": "agree"}, "entrance": "PET-MAD pressed the molecule through the layer onto the slab and lifted it off in several ways, and DFT relaxed only the highest point of the lowest one or two, with the height of its centre held and springs that keep its bonds from stretching far, which can raise it. A point whose layer then moved by over 0.8 Å is passed over, so the easiest way in may be lower. It lay 4.6 Å from the slab, and at 0.67 eV against the free molecule in rev-vdW-DF2. It was still 1.2 Å above the layer there, so that energy probably comes from bending the molecule or rearranging the layer, which weren't told apart. It may be a real cost of getting ready to bind, or may be the search's. The layer moved by up to 0.7 Å in that relaxation, so a point further in may lie higher.", "in_rev-vdW-DF2": {"bonded": "Rh to 5 Rh; Cl to 2 Rh; P to 1 Rh", "bonded_on_the_clean_face": "Rh to 5 Rh; Cl to 3 Rh; P to 1 Rh", "bonds_to_the_slab_Å": {"Rh1–Rh(s)": [2.64, 2.68, 2.7, 2.75, 2.83], "Cl2–Rh(s)": [2.46, 2.54], "P4–Rh(s)": [2.17]}, "own_bonds_Å": {"Rh1–Cl2": 2.4, "Rh1–P4": 2.97, "F3–P4": 1.58, "P4–F5": 1.59, "P4–F6": 1.6, "Rh1–P8": 2.17, "F7–P8": 1.6, "P8–F9": 1.58, "P8–F10": 1.59}, "bader_charge_e": -0.42, "bader_charges_e": {"Rh1": 0.02, "Cl2": -0.38, "F3": -0.8, "P4": 2.36, "F5": -0.8, "F6": -0.8, "F7": -0.8, "P8": 2.36, "F9": -0.79, "F10": -0.8}, "work_function_eV": {"the_layer_alone": 4.67, "with_it": 4.92}, "wavenumbers_cm-1": "58 67 77 84 101 104 111 129 137 141 173 189 199 203 206 215 254 259 331 348 366 390 488 499 736 758 770 792 806 817", "to_the_nearest_spectators_Å": ["F7–H(l) 2.32", "F10–H(l) 2.51", "F6–H(l) 2.53"], "structure_Å": "Rh1 0.00 0.00 0.87; Cl2 1.59 1.75 1.29; F3 -0.87 2.56 2.83; P4 -2.04 1.65 2.26; F5 -2.09 0.62 3.47; F6 -3.24 2.52 2.88; F7 1.24 -2.16 3.10; P8 0.16 -1.03 2.77; F9 0.50 -0.14 4.04; F10 -1.06 -1.85 3.38; Rh(s) -0.17 1.31 -1.46; Rh(s) 0.40 -1.31 -1.51; Rh(s) 2.29 0.40 -0.75; Rh(s) -2.48 0.90 0.28; Rh(s) -1.77 -1.73 -0.06; Rh(s) 1.74 3.06 -0.79; H(l) 3.03 -1.81 1.66; H(l) -2.92 -2.44 1.80; H(l) -5.37 2.91 1.58"}, "doubts": ["Some of these results are doubtful; see the notes after them."], "notes_on_the_results": {"doubts": ["RhCl(PF3)2* has a pose 0.26 eV lower in rev-vdW-DF2 that counts as broken, though its Rh–P distance is only 3.14 Å, so its energy depends on where a bond is taken to end.", "In rev-vdW-DF2 2 of 7 starts of RhCl(PF3)2* didn't stay as they were. The lowest of those became RhCl(PF3)* + PF3*, 0.26 eV below the given state, which may be short-lived.", "RhCl(PF3)2* on the clean face is 0.16 eV higher in rev-vdW-DF2 in the lowest pose found with no bond past the usual limit.", "In rev-vdW-DF2 3 of 5 starts of RhCl(PF3)2* on the clean face didn't stay as they were. The lowest of those became Rh(PF3)* + PF3* + Cl*, 0.68 eV below the given state, which may be short-lived.", "On PET-MAD 63 of 112 starts of RhCl(PF3)2* on the clean face broke up, so it may split as it lands. Its state is only the lowest that stayed whole."]}, "run_times": ["a search for a fragment's layers with the learned potential PET-MAD (240 atoms): 11,881 s on 16 vCPUs (Intel Xeon).", "anneals by molecular dynamics, and relaxations with a learned potential, and not DFT (176 atoms): 99 s on one shared H100.", "relaxations with a learned potential, and not DFT, 2 runs (176 to 186 atoms): 1 to 3 s each on one shared H100.", "rev-vdW-DF2 relaxation of a slab in our DFT code, 12 runs (176 to 186 atoms): 360 to 1,961 s each on 16 vCPUs (AMD EPYC, Intel Xeon).", "rev-vdW-DF2 single point on a slab in our DFT code, with a search for lower electronic states, 8 runs (176 to 186 atoms): 94 to 3,471 s each on 16 vCPUs (AMD EPYC, Intel Xeon).", "a search for a fragment's poses with the learned potential PET-MAD (130 atoms): 2,266 s on 16 vCPUs (AMD EPYC).", "a search for a fragment's poses among spectators with the learned potential PET-MAD (186 atoms): 3,491 s on 16 vCPUs (Intel Xeon).", "a search for spectators' places around a held fragment with the learned potential PET-MAD (186 atoms): 556 s on 16 vCPUs (Intel Xeon).", "r²SCAN+rVV10 single point on a slab in our DFT code, with a search for lower electronic states, 4 runs (176 to 186 atoms): 320 to 1,325 s each on 16 vCPUs (AMD EPYC, Intel Xeon).", "optB88-vdW single point on a slab in our DFT code, with a search for lower electronic states, 4 runs (176 to 186 atoms): 158 to 1,296 s each on 16 vCPUs (Intel Xeon).", "RPBE single point on a slab in our DFT code, with a search for lower electronic states, 4 runs (176 to 186 atoms): 106 to 910 s each on 16 vCPUs (AMD EPYC, Intel Xeon).", "rev-vdW-DF2 force constants of an adsorbate by finite differences in our DFT code, 2 runs (186 atoms): 3,114 to 3,291 s each on 16 vCPUs (Intel Xeon).", "rev-vdW-DF2 relaxation with a molecule's height held in our DFT code, with the learned potential PET-MAD choosing the steps, 2 runs (186 atoms): 935 to 2,077 s each on 16 vCPUs (AMD EPYC, Intel Xeon)."]}